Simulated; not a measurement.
{"material": "Hf0.5Zr0.5O2 with Ce on 12.5% of the cation sites, as a (001) film at +2% biaxial strain", "wanted": "its permittivity, stiffness and piezoelectric constants", "series": ["Hf0.5Zr0.5O2 with n Ce on cation sites, in a cell of 32 formula units, as a (001) film at +2% strain: the number n changes", "Hf0.5Zr0.5O2 with 4 X on cation sites, in a cell of 32 formula units, as a (001) film at +2% strain: the element X changes", "Hf0.5Zr0.5O2 with 4 Ce on cation sites, in a cell of 32 formula units, as a (001) film: the strain changes", "Fluorite oxides with 4 Ce on cation sites, in a cell of 32 formula units, as a (001) film at +2% strain: the host changes"], "method": "Plane-wave PAW DFT in our DFT code, at 0 K, in a neutral periodic cell of 32 formula units, Hf14Zr14Ce4O64, with a smooth cutoff centred at 570 eV (510 in HSE06). Structures were searched with the learned potential PET-MAD, and relaxed on the forces of r²SCAN+rVV10. The cations are in one fixed quasi-random arrangement. The search for the tetragonal phase leans against forms in which Hf and Zr lose their eighth bond, so such a form can lie lower. The film is a bulk cell with no surfaces, whose plane is held at this strain from the same composition's stress-free polar phase (positive is tensile). It can stretch and shear out of that plane. The other phases are clamped to that plane, each in the lowest of the orientations that fit it best. One that wasn't found may last in an orientation that fits less well. Values in r²SCAN, PBEsol and LDA are each relaxed again in that functional, on its own lattice. Gaps are between the last filled and the first empty level on four k-points that include Γ, after a search for lower electronic states, and HSE06's are on the r²SCAN+rVV10 structures. Optical permittivities and Born charges are by perturbation theory, on k-points that our DFT code refines. The ions' harmonic response, the stiffness and the Berry phases are by finite differences on the k-point (¼, ¼, ¼).", "definitions": "Permittivities are relative and at fixed strain, stiffnesses are at fixed field, and piezoelectric constants are the proper ones. All are those of one domain, with no part from moving walls, hopping defects or a change of phase. Axes 1, 2 and 3 are x, y and z, which lie along or near each cell's a, b and c. In the polar phase a is the long axis, and c points along the polarisation as counted from the fluorite structure. The tetragonal phase has a cell like the fluorite's, and its fourfold axis is that of its largest shift, which is usually a. d33f is along the normal of the film, with the plane across it clamped. A mean is a third of the trace. Stiffnesses are the slopes of the stress in the strained state, and C13 is that of σ3. The effective polar frequency is that at which one vibration with all the Born charges' strength would give the ions' part of the permittivity. The shifts are means along axis 3, for a field or a strain along it, and linearity is tested only there. Coordinations are Hoppe's effective ones.", "known_errors": ["Mean errors of r²SCAN+rVV10 against measurements at room temperature, with marks that were set beforehand: monoclinic and polar fluorites' static permittivity, 17% on 4 values (mark 25%); bulk yttria-stabilised zirconia's static permittivity, 21% on 4 values (mark 20%) and 44% on 1 change with doping, which misses; doped tetragonal and cubic films' static permittivity, 41% on 6 values (mark 25%), which misses; yttria-stabilised zirconia's optical permittivity, 9% on 1 value (mark 10%).", "For HfO2 and its alloys alone, the sizes were off by these amounts: static permittivity −31 to +145% (8 values).", "For ZrO2 and its alloys alone, the sizes were off by these amounts: static permittivity −11 to +27% (6 values); optical permittivity +9% (1 value).", "Laboratories differ by up to about half on these permittivities. Stiffnesses, piezoelectric constants, strained films and uncompensated vacancies weren't checked against measurements.", "Against denser k-meshes, in one or two doped cells, the semilocal permittivities, stiffnesses and e33 moved by 0.2% at most, and the shears' e by under 2%, but the one k-point splits tetragonal HfO2's two equal principal values by up to 6%.", "In 16 polar cells VASP, along our DFT code's patterns of shifts, differed on average by 2.9% in the ions' part of ε33, 3.7% in e33 and 0.6% in C33.", "In 3 doped hafnias, the standard deviation between two or three quasi-random arrangements was 0 to 2% in the monoclinic phase's mean static permittivity, 1 to 5% in the polar one's, 18 to 39% in the tetragonal one's and 7 to 43% in e33.", "In 5 doped zirconias, the standard deviation between two or three quasi-random arrangements was 0 to 1% in the monoclinic phase's mean static permittivity, 1 to 10% in the polar one's, 2 to 7% in the tetragonal one's and 3 to 32% in e33."], "phases": {"polar orthorhombic (Pca2₁)": {"mean_static_permittivity": {"r²SCAN+rVV10": 28.1, "r²SCAN": 29.5, "PBEsol": 29.9, "LDA": 27.7}, "static_permittivity_normal_to_the_film": {"r²SCAN+rVV10": 29.8, "r²SCAN": 31.4, "PBEsol": 31.0, "LDA": 28.7}, "static_permittivity_11_22_33": {"r²SCAN+rVV10": [23.4, 31.2, 29.8], "r²SCAN": [23.7, 33.5, 31.4], "PBEsol": [25.0, 33.6, 31.0], "LDA": [23.8, 30.6, 28.7]}, "mean_optical_permittivity": {"r²SCAN+rVV10": 5.17, "r²SCAN": 5.14, "PBEsol": 5.67, "LDA": 5.68}, "e33_C_per_m2": {"r²SCAN+rVV10": -2.34, "r²SCAN": -2.32, "PBEsol": -2.22, "LDA": -2.32}, "e31_C_per_m2": {"r²SCAN+rVV10": -2.95, "r²SCAN": -3.63, "PBEsol": -2.77, "LDA": -2.05}, "e32_C_per_m2": {"r²SCAN+rVV10": -1.96, "r²SCAN": -2.12, "PBEsol": -1.85, "LDA": -1.64}, "e15_C_per_m2": {"r²SCAN+rVV10": -0.5, "r²SCAN": -0.62, "PBEsol": -0.48, "LDA": -0.34}, "e24_C_per_m2": {"r²SCAN+rVV10": 0.48, "r²SCAN": 0.4, "PBEsol": 0.52, "LDA": 0.59}, "d33f_pm_per_V": {"r²SCAN+rVV10": -7.02, "r²SCAN": -6.96, "PBEsol": -6.84, "LDA": -6.92}, "C11_C22_C33_GPa": {"r²SCAN+rVV10": [239, 358, 340], "r²SCAN": [182, 349, 340], "PBEsol": [237, 345, 330], "LDA": [299, 369, 341]}, "C23_C13_C12_GPa": {"r²SCAN+rVV10": [114, 74, 79], "r²SCAN": [110, 53, 55], "PBEsol": [114, 78, 81], "LDA": [125, 104, 109]}, "C44_C55_C66_GPa": {"r²SCAN+rVV10": [80, 64, 94], "r²SCAN": [78, 50, 86], "PBEsol": [75, 59, 89], "LDA": [81, 73, 101]}, "gap_eV": {"r²SCAN+rVV10": 2.2, "r²SCAN": 2.18, "PBEsol": 1.93, "LDA": 1.98, "HSE06": 3.74}, "lattice_constants_A": {"r²SCAN+rVV10": [5.394, 5.195, 5.061], "r²SCAN": [5.411, 5.207, 5.08], "PBEsol": [5.383, 5.189, 5.051], "LDA": [5.335, 5.151, 5.005]}, "what_explains_them_in_r²SCAN+rVV10": {"angles_deg": [89.6, 90.0, 90.0], "volume_per_cation_site_A3": 35.45, "density_g_per_cm3": 7.846, "by_element": {"Ce": {"coordination": 6.7, "bond_A": 2.285, "bader_charge_e": 2.42, "mean_born_charge_e": 5.5, "shift_against_O_pm_per_MV_per_cm": 1.33, "shift_against_O_pm_per_percent_of_strain": -2.21}, "Hf": {"coordination": 6.6, "bond_A": 2.147, "bader_charge_e": 2.73, "mean_born_charge_e": 5.31, "shift_against_O_pm_per_MV_per_cm": 1.0, "shift_against_O_pm_per_percent_of_strain": -1.5}, "Zr": {"coordination": 6.6, "bond_A": 2.158, "bader_charge_e": 2.69, "mean_born_charge_e": 5.38, "shift_against_O_pm_per_MV_per_cm": 1.05, "shift_against_O_pm_per_percent_of_strain": -1.48}, "O": {"coordination": 3.3, "bond_A": 2.164, "bader_charge_e": -1.34, "mean_born_charge_e": -2.68}}, "mean_stress_in_the_plane_GPa": 7.8, "anions'_mean_polar_shift_A": 0.245, "effective_polar_frequency_per_cm": 271, "ions'_part_of_the_permittivity_33": {"linear": 24.7, "between fields of ±1 MV/cm": 24.7}, "with_the_ions_clamped": {"e33_C_per_m2": 0.59, "C33_GPa": 403}, "ions'_part_of_e33_C_per_m2": {"linear": -2.93, "between strains of ±0.5%": -2.94}}}, "tetragonal (P4₂/nmc)": {"not_found": "It relaxed to a structure nearer to the monoclinic phase. It ended 0.10 Å rms from the pure monoclinic phase, with 0 atoms over 0.7 Å from its sites, and 12% of the way to the tetragonal phase."}, "monoclinic (P2₁/c)": {"orientation": "It has its long axis (when stress-free) in the film's plane and its twofold axis in the film's plane.", "mean_static_permittivity": {"r²SCAN+rVV10": 20.5, "r²SCAN": 20.8, "PBEsol": 21.2, "LDA": 20.2}, "static_permittivity_normal_to_the_film": {"r²SCAN+rVV10": 23.0, "r²SCAN": 23.4, "PBEsol": 23.8, "LDA": 22.8}, "static_permittivity's_principal_values": {"r²SCAN+rVV10": [17.8, 20.5, 23.0], "r²SCAN": [18.0, 21.1, 23.4], "PBEsol": [18.4, 21.3, 23.8], "LDA": [17.6, 20.2, 22.8]}, "mean_optical_permittivity": {"r²SCAN+rVV10": 4.95, "r²SCAN": 4.93, "PBEsol": 5.4, "LDA": 5.4}, "gap_eV": {"r²SCAN+rVV10": 2.38, "r²SCAN": 2.35, "PBEsol": 2.11, "LDA": 2.16, "HSE06": 3.94}, "lattice_constants_A": {"r²SCAN+rVV10": [5.394, 5.195, 5.187], "r²SCAN": [5.411, 5.207, 5.201], "PBEsol": [5.383, 5.189, 5.186], "LDA": [5.335, 5.151, 5.146]}, "what_explains_them_in_r²SCAN+rVV10": {"angles_deg": [90.0, 99.1, 90.0], "volume_per_cation_site_A3": 35.88, "density_g_per_cm3": 7.752, "by_element": {"Ce": {"coordination": 6.6, "bond_A": 2.255, "bader_charge_e": 2.41, "mean_born_charge_e": 5.47, "shift_against_O_pm_per_MV_per_cm": 0.84}, "Hf": {"coordination": 6.6, "bond_A": 2.131, "bader_charge_e": 2.72, "mean_born_charge_e": 5.24, "shift_against_O_pm_per_MV_per_cm": 0.67}, "Zr": {"coordination": 6.7, "bond_A": 2.144, "bader_charge_e": 2.68, "mean_born_charge_e": 5.31, "shift_against_O_pm_per_MV_per_cm": 0.72}, "O": {"coordination": 3.4, "bond_A": 2.151, "bader_charge_e": -1.33, "mean_born_charge_e": -2.65}}, "mean_stress_in_the_plane_GPa": 0.3, "effective_polar_frequency_per_cm": 327, "ions'_part_of_the_permittivity_33": {"linear": 18.0, "between fields of ±1 MV/cm": 18.0}}}}, "changes": {"from": "Hf0.5Zr0.5O2 with Ce on 12.5% of the cation sites, as a (001) film at 0% biaxial strain", "the polar phase's static permittivity normal to the film": {"r²SCAN+rVV10": 2.1, "r²SCAN": 2.9, "PBEsol": 2.1, "LDA": 1.2, "methods_agree_on_the_sign": "yes"}, "the polar phase's e33, in C/m²": {"r²SCAN+rVV10": -0.7, "r²SCAN": -0.87, "PBEsol": -0.71, "LDA": -0.64, "methods_agree_on_the_sign": "yes"}, "the polar phase's d33 with its plane clamped, in pm/V": {"r²SCAN+rVV10": -2.63, "r²SCAN": -3.11, "PBEsol": -2.69, "LDA": -2.49, "methods_agree_on_the_sign": "yes"}}, "r²SCAN+rVV10_structure_of_the_polar_phase": {"cell_A": [[10.789, 0.0, 0.0], [0.0, 10.39, 0.0], [0.006, 0.074, 10.121]], "fractional_positions": {"Ce": "0.9912 0.9996 0.9959; 0.7597 0.4990 0.7471; 0.4899 0.4979 0.4959; 0.5080 0.2480 0.2435", "Hf": "0.9862 0.9922 0.5010; 0.0168 0.7554 0.2503; 0.9859 0.4918 0.4965; 0.0160 0.2617 0.7488; 0.7352 0.7608 0.4997; 0.7360 0.2512 0.4978; 0.5169 0.7617 0.7576; 0.5154 0.7598 0.2481; 0.4839 0.4973 0.9979; 0.5131 0.2536 0.7488; 0.2649 0.9883 0.2543; 0.2343 0.7546 0.9982; 0.2319 0.7572 0.5006; 0.2348 0.2622 0.0018", "Zr": "0.0166 0.7545 0.7464; 0.9866 0.4918 0.0040; 0.0156 0.2578 0.2553; 0.7639 0.9944 0.7479; 0.7683 0.9890 0.2526; 0.7369 0.7599 0.0069; 0.7660 0.4902 0.2508; 0.7353 0.2584 0.9959; 0.4820 0.9909 0.9995; 0.4849 0.9867 0.5057; 0.2642 0.9918 0.7504; 0.2644 0.4911 0.7508; 0.2612 0.4967 0.2475; 0.2340 0.2549 0.5027", "O": "0.8581 0.8605 0.8737; 0.8900 0.8586 0.6246; 0.8633 0.8569 0.3775; 0.8858 0.8521 0.1303; 0.9362 0.5970 0.8292; 0.8267 0.5973 0.5620; 0.9334 0.5906 0.3197; 0.8179 0.5921 0.0730; 0.8694 0.3530 0.8780; 0.8927 0.3569 0.6214; 0.8635 0.3560 0.3769; 0.8900 0.3612 0.1289; 0.9262 0.0983 0.8111; 0.8190 0.0883 0.5672; 0.9360 0.0897 0.3241; 0.8167 0.0984 0.0804; 0.6097 0.8960 0.8785; 0.6389 0.8895 0.6283; 0.6109 0.8833 0.3802; 0.6384 0.8901 0.1306; 0.6775 0.6671 0.8365; 0.5842 0.6566 0.5948; 0.6759 0.6509 0.3329; 0.5676 0.6576 0.0778; 0.6022 0.3846 0.8768; 0.6380 0.3732 0.6247; 0.6246 0.3855 0.3723; 0.6405 0.3933 0.1191; 0.6818 0.1585 0.8189; 0.5668 0.1504 0.5740; 0.6847 0.1461 0.3302; 0.5739 0.1513 0.0621; 0.3620 0.8581 0.8783; 0.3896 0.8554 0.6295; 0.3588 0.8513 0.3777; 0.3893 0.8611 0.1280; 0.4346 0.5935 0.8234; 0.3165 0.5977 0.5779; 0.4260 0.5975 0.3113; 0.3184 0.5956 0.0687; 0.3591 0.3591 0.8740; 0.3828 0.3494 0.6272; 0.3525 0.3626 0.3734; 0.3821 0.3676 0.1179; 0.4276 0.0926 0.8248; 0.3171 0.0891 0.5763; 0.4287 0.0761 0.3299; 0.3224 0.1018 0.0850; 0.1179 0.8813 0.8697; 0.1390 0.8897 0.6226; 0.1102 0.8893 0.3755; 0.1460 0.8838 0.1288; 0.1831 0.6524 0.8262; 0.0698 0.6536 0.5743; 0.1785 0.6558 0.3282; 0.0698 0.6567 0.0770; 0.1128 0.3888 0.8764; 0.1373 0.3897 0.6262; 0.1098 0.3893 0.3767; 0.1382 0.3954 0.1253; 0.1754 0.1492 0.8349; 0.0690 0.1543 0.5774; 0.1835 0.1529 0.3282; 0.0743 0.1687 0.0815"}}, "run_times": ["one phase's search with PET-MAD, and its r²SCAN+rVV10 relaxations in our DFT code, 3 runs (96 atoms): 217 to 258 s each on 4 vCPUs (AMD EPYC).", "one phase's search with PET-MAD, and its r²SCAN+rVV10 relaxations in our DFT code, 3 runs (96 atoms): 190 to 460 s each on 8 vCPUs (AMD EPYC, Intel Xeon).", "one phase's r²SCAN+rVV10 relaxations in our DFT code as a clamped film, with starts and steps from PET-MAD, 3 runs (96 atoms): 233 to 539 s each on 8 vCPUs (Intel Xeon).", "r²SCAN+rVV10 relaxations and responses to fields and strains, for 2 phases, in our DFT code (96 atoms): 2,866 s on 16 vCPUs (AMD EPYC).", "the phases relaxed again in r²SCAN, in our DFT code, with steps from PET-MAD (96 atoms): 288 s on 8 vCPUs (Intel Xeon).", "r²SCAN relaxations and responses to fields and strains, for 2 phases, in our DFT code (96 atoms): 2,289 s on 16 vCPUs (Intel Xeon).", "the phases relaxed again in PBEsol, in our DFT code, with steps from PET-MAD (96 atoms): 304 s on 8 vCPUs (Intel Xeon).", "PBEsol relaxations and responses to fields and strains, for 2 phases, in our DFT code (96 atoms): 1,331 s on 16 vCPUs (Intel Xeon).", "the phases relaxed again in LDA, in our DFT code, with steps from PET-MAD (96 atoms): 336 s on 8 vCPUs (Intel Xeon).", "LDA relaxations and responses to fields and strains, for 2 phases, in our DFT code (96 atoms): 2,924 s on 16 vCPUs (Intel Xeon).", "HSE06 single points in our DFT code, with a search for lower electronic states (96 atoms): 29 s on one H100."]}